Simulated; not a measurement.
{"formula": "Sc4GaBiN", "space_group": "Cmcm", "property": "magnetic ground state among collinear orders", "method": {"name": "r²SCAN", "program": "dft", "known_error": "On metals with no moment on V to Ni or in an f shell in our tests, it told rightly whether a magnet has a net moment or is an antiferromagnet in 4 of 7, gave moments to 7 of 18 that have no magnetic order, and made weak magnets' moments several times too large. Its competing phases and elements may have used any of our builds. Put on one zero, their energies agreed within 0.13 meV per atom in nine of ten, but about one magnetic run in fifty ended in another state."}, "notes": ["The moments are spins alone, and a site's is that within a sphere whose radius is about 0.4 of its atom's shortest bond.", "A label such as Sc1 counts that element's sites, in the structure's order.", "The values with spin–orbit coupling rest on a further run, with no atom moved and the spins started along c. All the others leave it out.", "The polarisation is averaged over about 0.1 eV."], "caution": "Some of these results are doubtful; see the notes after them.", "values": {"magnetic_order": "ferromagnetic", "kind_of_order_is_decided_in_this_method": true, "net_moment_μB_per_formula_unit": 0.79, "magnetisation_T": 0.066, "site_moments_μB": {"Sc1": 0.06, "Sc2": 0.19, "Sc3": 0.08}, "spin_polarisation_at_fermi_level_percent": 34, "with_spin_orbit": {"sizes_of_spin_moments_μB": {"Sc": {"from": 0.06, "to": 0.19}}, "net_spin_moment_μB_per_formula_unit": 0.79}, "without_it_on_the_same_k_points": {"sizes_of_spin_moments_μB": {"Sc": {"from": 0.06, "to": 0.19}}, "net_spin_moment_μB_per_formula_unit": 0.79}, "list_of_orders": [{"order": "parallel spins", "energy_meV_per_magnetic_atom": 0}, {"order": "no moments", "energy_meV_per_magnetic_atom": 16.0}]}, "structure": {"cell": {"a": 6.133, "b": 14.78, "c": 6.146}, "sites": [["Sc", "4c", 0, 0.088, 0.25], ["Sc", "4c", 0, 0.4004, 0.25], ["Sc", "8d", 0.25, 0.25, 0], ["Ga", "4c", 0, 0.8876, 0.25], ["Bi", "4c", 0, 0.6009, 0.25], ["N", "4c", 0, 0.2455, 0.25]], "relaxed_in": "r²SCAN", "starting_structure": "a calculated one from the Alexandria database"}, "ground_state": {"method": "r²SCAN", "program": "dft", "energy_above_hull_meV_per_atom": 93}, "notes_on_the_results": {"notes": ["By their coarse meshes of k-points, the list's energies can be several meV off.", "DFT often gives a metal weak moments that the real one lacks, so this one's may not be real.", "This is the lowest state found from nine collinear starts. The list's distances and energies, per magnetic atom, are from rougher runs with fewer k-points, on the structure relaxed from parallel spins. With the two compared states relaxed and with the full k-points, the best other state lies 10.9 meV per magnetic atom higher. Most of the moment lies outside the spheres of the atoms that count as magnetic, so these energies aren't couplings between those atoms' spins. The atoms that count as magnetic here are 1/4 of the Sc."]}}